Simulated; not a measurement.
{"formula": "Ag6InGa12", "space_group": "R-3m", "property": "plasma frequency and Fermi velocity", "method": {"name": "r²SCAN", "program": "The DFT code and BoltzTraP2 26.3.1", "known_error": "In our tests on 28 metals, its plasma frequencies missed the measured ones by 13% in the median and were mostly too high, most of all in the magnets Fe and FeSn, at 1.7 and 2.6 times the measured."}, "notes": ["BoltzTraP2 interpolated the bands from 489 irreducible k-points. The sums over the Fermi surface are at 300 K, without spin–orbit coupling. The plasma frequency is Drude's, unscreened. All electrons are taken to have one mean free path λ, which isn't calculated. Correlations that make electrons heavier are left out."], "values": {"plasma_frequency_eV": 4.83, "rms_fermi_velocity_1e5_m_per_s": 7.34, "resistivity_times_mean_free_path_1e-16_ohm_m2": 16.4, "lowest_plasma_frequency_eV": 4.61, "highest_plasma_frequency_eV": 5.24, "resistivity_times_mean_free_path_along_best_axis_1e-16_ohm_m2": 14.7, "resistivity_times_mean_free_path_along_worst_axis_1e-16_ohm_m2": 17.5}, "structure": {"cell": {"a": 12.443, "c": 8}, "sites": [["Ag", "18h", 0.1225, 0.8775, 0.5794], ["In", "3a", 0, 0, 0], ["Ga", "18g", 0.3745, 0, 0.5], ["Ga", "18h", 0.0909, 0.9091, 0.2471]], "relaxed_in": "r²SCAN", "starting_structure": "a calculated one from the Alexandria database"}, "ground_state": {"method": "r²SCAN", "program": "dft", "energy_above_hull_meV_per_atom": 86, "magnetic_order": "none"}, "notes_on_the_results": {"notes": ["The plasma frequency is 4.61 eV in the ab plane and 5.24 along c, with a root mean square of 4.83. On their own k-mesh, these sums have 0.31 states per eV and atom at the Fermi level.", "The resistivity times λ is 17.5 × 10⁻¹⁶ Ω m² in the ab plane and 14.7 along c, with a harmonic mean of 16.4."]}, "run_times": {"this_property": ["r²SCAN single point with band energies, 7 runs (19 atoms, 5×5×5 k-mesh): from 19 s (bands at 85 k-points) to 68 s (bands at 489 k-points) on 16 vCPUs (Intel Xeon), summing to 5.7 min.", "BoltzTraP2, band interpolation and Boltzmann transport, 4 runs (19 atoms): from 5 s (8 bands, 32 irreducible k-points) to 8 s (10 bands, 489 irreducible k-points) on 4 vCPUs (AMD EPYC), summing to 25 s.", "Together these used 93 vCPU-minutes."]}}